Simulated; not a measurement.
{"formula": "Na3LaY2Se6", "space_group": "C2/m", "property": "band gap under pressure", "method": {"name": "r²SCAN+rVV10, from cells of slightly less and more volume with the shape and atoms relaxed, at 0 K", "program": "dft", "known_error": "In our tests of r²SCAN on nine mostly stiff crystals without moments, the gap's dE/d ln V was on average 1.0 eV from the measured one and its dE/dP 7 meV per GPa, though a soft crystal's error per GPa can be many times that."}, "notes": ["The remaining notes are on the crystal's structure and ground state.", "The gap in r²SCAN+rVV10 is typically 20 to 30% too narrow, by our tests."], "values": {"gap_slope_with_pressure_meV_per_GPa": -48.7, "gap_slope_with_log_volume_eV": 1.99, "least_direct_gap_slope_with_log_volume_eV": 1.97, "hydrostatic_bulk_modulus_GPa": 40.7}, "structure": {"cell": {"a": 7.263, "b": 12.58, "c": 7.279, "beta": 109.47}, "sites": [["Na", "2a", 0, 0, 0], ["Na", "4g", 0, 0.3349, 0], ["La", "2d", 0, 0.5, 0.5], ["Y", "4h", 0, 0.1669, 0.5], ["Se", "4i", 0.2337, 0, 0.7366], ["Se", "8j", 0.2514, 0.3274, 0.7357]], "relaxed_in": "r²SCAN+rVV10", "starting_structure": "a calculated one from the Alexandria database"}, "ground_state": {"method": "r²SCAN+rVV10", "program": "dft", "energy_above_hull_meV_per_atom": 6, "band_gap_eV": 2.34, "magnetic_order": "none"}, "notes_on_the_results": {"notes": ["With 2% less and more volume (steps of 0.02 in ln V), and the shape and atoms relaxed, the pressure changes by +0.86 and −0.77 GPa, which is a bulk modulus of 40.7 GPa. Each 1% of volume changes a by 0.24%, b by 0.25% and c by 0.48%, and the angles too.", "The r²SCAN+rVV10 gap changes by −40 meV when squeezed and by +40 meV when stretched, so dE/d ln V is 1.99 eV and dE/dP is −48.7 meV per GPa.", "The least direct gap changes by −40 meV when squeezed and by +38 meV when stretched, so its dE/d ln V is 1.97 eV and its dE/dP is −48.4 meV per GPa."]}, "run_times": {"this_property": ["r²SCAN+rVV10 relaxation in a fixed cell, 7 runs (12 atoms, 5×5×5 k-mesh): from 7 s (2 steps) to 12 s (4 steps) on 16 vCPUs (AMD EPYC), summing to 69 s.", "r²SCAN+rVV10 single point with band energies, 2 runs (12 atoms, 36 k-points, bands at 25 k-points): 7 s each on 4 vCPUs (AMD EPYC).", "r²SCAN+rVV10 single point with band energies (12 atoms, 40 k-points, bands at 25 k-points): 4 s on 16 vCPUs (AMD EPYC).", "Together these used 20 vCPU-minutes."]}}